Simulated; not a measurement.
{"formula": "NbFeNiGa", "space_group": "I-4m2", "property": "altermagnetism and spin splitting", "method": {"name": "r²SCAN", "program": "dft", "known_error": "Its classing of a given order agreed with a second analysis for all 137 antiferromagnets in our tests, so it is as sure as the calculated order and structure."}, "notes": ["The remaining notes are on the crystal's structure and ground state.", "r²SCAN puts the magnetic metals Cr, Fe and Co too low in energy beside many of their compounds, so one that has been made can seem unstable, most of all where that element is among its competing phases.", "r²SCAN can give a metal moments that are too large, or that the real one lacks, and can choose the wrong order."], "caution": "The crystal's structure or ground state is in some doubt; see the notes after the results.", "values": {"is_altermagnet": false, "largest_spin_moment_within_a_sphere_μB": 2.02}, "structure": {"cell": {"a": 4.211, "c": 5.999}, "sites": [["Nb", "2a", 0, 0, 0], ["Fe", "2c", 0, 0.5, 0.25], ["Ni", "2d", 0, 0.5, 0.75], ["Ga", "2b", 0, 0, 0.5]], "relaxed_in": "r²SCAN", "starting_structure": "a calculated one from the Alexandria database"}, "ground_state": {"method": "r²SCAN", "program": "dft", "energy_above_hull_meV_per_atom": 85, "magnetic_order": "antiferromagnetic"}, "notes_on_the_results": {"notes": ["In the calculated order, spins are parallel out to 4.21 Å, and opposed in all of the Fe–Fe pairs at 4.23 Å and in none at 5.96 Å. The real crystal's pattern can be another.", "It isn't an altermagnet, since a translation takes one spin's atoms to the other's, which makes the two spins' bands the same at every k-point. None of the orders that were searched is one.", "The remaining notes are on the crystal's structure and ground state.", "The crystal's relaxation moved far from the starting structure.", "The crystal's structure is within 0.1 Å of space group F-43m."]}}